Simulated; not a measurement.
{"material": "amorphous Zr₅₄Al₄₆ oxynitride with 31% N", "family": "amorphous high-κ oxides", "design": {"base": "Zr", "second": "Al", "second_percent": 46, "third": null, "third_percent": 0, "fourth": null, "fourth_percent": 0, "nitrogen": 31}, "nominal_atomic_percent": {"Al": 18.16, "N": 18.76, "O": 41.75, "Zr": 21.32}, "method": "One cell of this glass, which learned potentials quenched from the melt and DFT then relaxed. One cell's values scatter about the glass's. Springs kept the hot anions from pairing. So fast a quench leaves more disorder than a real glass has, and the composition may really crystallise or unmix. VASP then calculated the cells in r²SCAN+rVV10 at one k-point, without spin. A cell counts as relaxed if no force is over 0.15 eV/Å. A learned potential proposes how the ions follow a strain or a field, and directions in which it slides are pinned. That can leave one cell's modulus a fifth too high. The moduli are Voigt's averages, an upper bound. Neighbours are counted within 1.32 times the cation's usual distance to its three nearest anions, and their means are over the cations. The mean bond length averages each kind of bond's median. The formation energy is from the elements' crystals and molecules, whose runs had their own cutoff and k-meshes, with no correction. The electrons' responses are plain r²SCAN's. The spectrum is of independent electrons on a finer mesh, with the empty bands raised by HSE06's shift. Tauc's line is fitted where α is 30,000 to 200,000 per cm, and no gap is given where it ends well below the cells' lowest transitions. The index is at 633 nm, from ε∞ in a finite field, with that spectrum's dispersion.", "check_against_measurements": {"summary": "Against measurements on dense films and bulk glasses of oxides and oxynitrides, this method's mean error, and its root-mean-square error in a change, were: density 1% low and 5% (45 cases); Young's modulus 18% low and 21% (29 cases); index 1% high and 3% (34 cases); dielectric constant κ 3% low and 37% (76 cases); Tauc gap 13% low and 23% (31 cases, and 1 with no value). Over amorphous materials of all sorts, they were 1% high and 2% for 50 bond lengths, and 1% high and 13% for 53 coordination numbers. No formation energy or thermal conductivity was compared.", "properties": {"density": {"bar": "met", "least_change_taken_as_resolved": "12%"}, "Young's modulus": {"bar": "missed, with an error in a change of 21% (23% among films), against a bar of 11% and 64% for predicting no change", "least_change_taken_as_resolved": "26%"}, "refractive index": {"bar": "missed, with an error in a change of 4.1% among films, against a bar of 3.5% and 19% for predicting no change", "least_change_taken_as_resolved": "7%"}, "dielectric constant κ": {"bar": "missed, with an error in a change of 37% (45% among films), against a bar of 15% and 90% for predicting no change", "least_change_taken_as_resolved": "57%"}, "Tauc gap": {"bar": "missed, with an error in a change of 23%, against a bar of 9% and 39% for predicting no change", "least_change_taken_as_resolved": "26%"}, "mean bond length": {"bar": "missed, with an error in a change of 2.7% among films, against a bar of 2% and 22% for predicting no change", "least_change_taken_as_resolved": "4%"}, "mean coordination number": {"bar": "missed, with an error in a change of 13% (15% among films), against a bar of 10% and 69% for predicting no change", "least_change_taken_as_resolved": "17%"}}}, "known_limit": "In the comparison with measurements, five of nine films with much La or Zr had a calculated κ of 1.6 to 1.8 times the measured one, though two of LaLuO₃ had a third too little. So a rise in κ that comes from adding either may not be real.", "atoms_in_the_cell": {"Al": 18, "N": 18, "O": 42, "Zr": 21}, "density_g_per_cm3": 4.577, "youngs_modulus_gpa": 142.708, "mean_coordination": 5.436, "mean_bond_length_angstrom": 2.036, "formation_energy_ev_per_atom": -2.819, "bulk_modulus_gpa": 125.445, "shear_modulus_gpa": 54.452, "failures": [], "structure_from_the_learned_potential": {"cubic_cell_side_angstrom": 10.638, "positions_angstrom": {"Al": [[7.271, 7.146, 1.322], [6.421, 8.096, 9.122], [1.177, 10.159, 3.934], [10.447, 3.262, 7.056], [1.982, 4.694, 6.024], [1.967, 9.869, 8.322], [4.517, 0.275, 2.864], [10.458, 0.949, 8.984], [6.47, 8.54, 6.153], [9.098, 8.035, 9.481], [5.083, 5.366, 2.929], [3.73, 9.93, 5.687], [7.502, 4.181, 0.976], [7.345, 0.113, 9.657], [5.197, 5.275, 9.281], [6.618, 9.116, 2.826], [10.036, 4.465, 9.351], [7.563, 1.163, 1.971]], "N": [[3.735, 4.282, 9.9], [9.933, 6.834, 8.324], [1.759, 2.662, 0.606], [6.092, 2.194, 6.935], [4.067, 4.159, 2.035], [9.322, 3.895, 3.028], [6.874, 5.548, 2.142], [7.617, 2.705, 4.726], [6.166, 4.82, 7.723], [8.672, 8.224, 6.379], [9.356, 1.224, 2.483], [9.053, 3.837, 0.125], [10.481, 9.308, 4.866], [6.314, 0.237, 2.966], [1.307, 4.331, 2.552], [8.996, 4.243, 7.754], [0.073, 9.884, 7.884], [10.372, 8.374, 0.062]], "O": [[7.664, 7.21, 10.242], [4.002, 6.661, 3.428], [8.347, 0.229, 4.972], [3.744, 9.802, 1.738], [2.502, 9.36, 10.0], [3.375, 10.393, 7.315], [10.604, 0.692, 0.128], [2.47, 9.163, 4.752], [3.559, 5.61, 6.451], [3.685, 2.597, 7.599], [5.099, 6.983, 9.735], [6.463, 10.25, 6.727], [6.815, 8.356, 4.401], [5.567, 9.615, 9.615], [5.61, 4.737, 4.54], [4.358, 0.543, 4.65], [0.083, 2.749, 8.901], [0.87, 5.255, 10.067], [6.525, 7.406, 7.509], [9.997, 1.624, 6.472], [1.107, 10.069, 2.139], [8.218, 8.508, 2.238], [6.31, 1.605, 9.58], [10.189, 7.0, 3.103], [0.26, 3.806, 5.355], [1.331, 1.33, 3.956], [1.397, 4.13, 7.543], [3.056, 3.611, 5.053], [1.312, 6.309, 5.383], [4.668, 8.446, 5.864], [5.806, 8.138, 1.594], [6.333, 4.227, 10.243], [7.956, 9.248, 8.845], [8.683, 5.891, 5.127], [7.914, 0.012, 0.642], [1.939, 8.014, 7.891], [2.694, 6.962, 0.508], [1.69, 0.9, 8.994], [3.837, 1.427, 10.036], [6.725, 2.689, 1.62], [3.728, 1.597, 2.071], [8.617, 1.036, 8.649]], "Zr": [[9.855, 9.897, 1.374], [2.265, 2.956, 9.065], [8.231, 6.179, 7.17], [1.155, 7.325, 9.733], [8.981, 8.083, 4.274], [7.296, 3.164, 8.421], [4.851, 1.012, 8.168], [8.898, 10.37, 6.888], [4.814, 2.869, 0.551], [10.343, 2.85, 1.408], [6.531, 1.051, 5.104], [4.136, 8.458, 0.308], [2.461, 4.922, 0.894], [2.181, 0.593, 0.575], [3.294, 7.134, 5.132], [0.216, 8.131, 6.699], [4.924, 3.921, 6.348], [9.564, 2.041, 4.41], [0.044, 5.257, 3.813], [2.568, 2.872, 3.279], [7.635, 4.551, 3.989]]}}, "structure_relaxed_by_dft": {"cubic_cell_side_angstrom": 10.646, "positions_angstrom": {"Al": [[7.261, 7.147, 1.374], [6.431, 8.088, 9.139], [1.191, 10.15, 3.931], [10.444, 3.245, 7.066], [1.946, 4.702, 6.02], [1.975, 9.886, 8.326], [4.515, 0.301, 2.879], [10.476, 0.974, 8.963], [6.456, 8.558, 6.176], [9.084, 7.956, 9.546], [5.088, 5.335, 2.966], [3.738, 9.97, 5.682], [7.502, 4.233, 0.927], [7.335, 0.077, 9.639], [5.183, 5.284, 9.278], [6.616, 9.137, 2.85], [10.025, 4.705, 9.263], [7.578, 1.172, 1.942]], "N": [[3.75, 4.281, 9.936], [9.889, 6.669, 8.457], [1.761, 2.677, 0.634], [6.054, 2.19, 6.912], [4.054, 4.144, 2.067], [9.34, 3.86, 3.02], [6.86, 5.531, 2.16], [7.703, 2.651, 4.773], [6.149, 4.827, 7.71], [8.734, 8.172, 6.418], [9.365, 1.24, 2.439], [9.092, 4.022, 0.093], [10.559, 9.262, 4.919], [6.325, 0.263, 2.959], [1.278, 4.346, 2.522], [8.955, 4.213, 7.683], [0.096, 9.868, 7.908], [10.386, 8.368, 0.067]], "O": [[7.63, 7.21, 10.305], [4.036, 6.636, 3.507], [8.419, 0.151, 4.947], [3.749, 9.834, 1.741], [2.501, 9.376, 9.997], [3.375, 10.408, 7.316], [10.628, 0.683, 0.093], [2.522, 9.196, 4.704], [3.533, 5.61, 6.459], [3.645, 2.625, 7.635], [5.088, 6.997, 9.741], [6.56, 10.258, 6.745], [6.818, 8.39, 4.435], [5.598, 9.623, 9.618], [5.614, 4.603, 4.529], [4.391, 0.578, 4.667], [0.046, 2.78, 8.913], [0.974, 5.245, 10.04], [6.527, 7.416, 7.515], [10.056, 1.586, 6.489], [1.084, 10.077, 2.148], [8.213, 8.533, 2.259], [6.324, 1.59, 9.552], [10.173, 7.025, 3.106], [0.252, 3.814, 5.351], [1.283, 1.322, 3.975], [1.352, 4.167, 7.545], [3.015, 3.612, 5.051], [1.286, 6.325, 5.387], [4.671, 8.486, 5.898], [5.795, 8.142, 1.633], [6.329, 4.231, 10.219], [7.996, 9.203, 8.873], [8.643, 5.885, 5.093], [7.914, 0.016, 0.622], [1.959, 8.003, 7.889], [2.707, 7.004, 0.546], [1.7, 0.933, 8.976], [3.854, 1.417, 10.078], [6.771, 2.709, 1.574], [3.702, 1.603, 2.091], [8.624, 1.0, 8.631]], "Zr": [[9.857, 9.91, 1.34], [2.207, 3.014, 9.093], [8.199, 6.141, 7.139], [1.185, 7.347, 9.755], [8.985, 8.113, 4.296], [7.279, 3.172, 8.391], [4.816, 1.036, 8.19], [8.934, 10.371, 6.911], [4.821, 2.884, 0.559], [10.319, 2.916, 1.324], [6.591, 1.022, 5.094], [4.154, 8.487, 0.321], [2.489, 4.969, 0.911], [2.184, 0.607, 0.574], [3.295, 7.157, 5.183], [0.232, 8.138, 6.699], [4.871, 3.886, 6.352], [9.643, 1.994, 4.388], [0.028, 5.28, 3.801], [2.537, 2.889, 3.262], [7.653, 4.485, 3.973]]}}, "run_times": ["melt and quench on the learned potential PET-MAD-S 1.6 (with VASP's single points, to correct its pressure), 6 runs (99 to 101 atoms): 2,784 to 6,536 s each on 4 vCPUs (AMD EPYC, Intel Xeon).", "r²SCAN+rVV10 relaxation in VASP, 6 runs (99 to 101 atoms): 283 to 1,797 s each on 16 vCPUs (AMD EPYC, Intel Xeon).", "r²SCAN response to a field in VASP, 4 runs (99 to 101 atoms): 1,095 to 2,064 s each on 16 vCPUs (AMD EPYC, Intel Xeon).", "r²SCAN+rVV10 force constants in VASP, 4 runs (99 to 101 atoms): 566 to 785 s each on 16 vCPUs (AMD EPYC, Intel Xeon).", "r²SCAN+rVV10 elastic constants in VASP, 6 runs (99 to 101 atoms): 726 to 5,971 s each on 16 vCPUs (AMD EPYC, Intel Xeon).", "HSE06 levels in VASP, 4 runs (99 to 101 atoms): 184 to 281 s each on 16 vCPUs (AMD EPYC).", "r²SCAN optical spectrum in VASP, 4 runs (99 to 101 atoms): 606 to 861 s each on 16 vCPUs (AMD EPYC)."]}